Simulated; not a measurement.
{"formula": "CeFe2GeN", "space_group": "Cmcm", "property": "magnetic ground state among collinear orders", "method": {"name": "r²SCAN", "program": "dft", "known_error": "On compounds of Ce, Yb and the actinides in our tests, it told rightly whether a magnet has a net moment or is an antiferromagnet in 29 of 41, and gave moments to 30 of 43 that have no magnetic order. Its competing phases and elements may have used any of our builds. Put on one zero, their energies agreed within 0.13 meV per atom in nine of ten, but about one magnetic run in fifty ended in another state."}, "notes": ["The moments are spins alone, and a site's is that within a sphere whose radius is about 0.4 of its atom's shortest bond.", "The polarisation is averaged over about 0.1 eV.", "Moments that are too large can reverse the polarisation's sign, as they do in iron.", "r²SCAN leaves the 4f electron of trivalent Ce at the Fermi level, which can make an insulator a metal. A partly filled 4f shell has several states in r²SCAN, and a calculation can end in one that is up to 0.1 eV per atom above the lowest.", "In our tests r²SCAN made most magnetic metals' net moments too large, a few by over half. A weak moment can be several times too large, and even a large one may not be real.", "The moment on Ce is the spin alone, without the orbital moment, which opposes the spin and is usually larger."], "caution": "Some of these results are doubtful; see the notes after them.", "structure": {"cell": {"a": 3.678, "b": 11.083, "c": 7.31}, "sites": [["Ce", "4c", 0, 0.4607, 0.25], ["Fe", "8f", 0, 0.1666, 0.0513], ["Ge", "4c", 0, 0.7337, 0.25], ["N", "4a", 0, 0, 0]], "relaxed_in": "r²SCAN", "starting_structure": "a calculated one, made by putting other elements into a structure from the Materials Project or the Crystallography Open Database and relaxing it with the learned potential PET-OMat"}, "values": {"magnetic_order": "ferrimagnetic", "kind_of_order_is_decided_in_this_method": true, "net_moment_μB_per_formula_unit": 0.87, "magnetisation_T": 0.14, "site_moments_μB": {"Ce": 0.75, "Fe": [2.49, -2.49]}, "spin_polarisation_at_fermi_level_percent": 43, "list_of_orders": [{"order": "the ground state's order (spins opposed in none of the Fe–Fe pairs at 2.71 Å, all at 2.90 Å, all at 3.77 Å and half of the Ce–Fe pairs at 3.20 Å)", "energy_meV_per_magnetic_atom": -39}, {"order": "spins opposed in none of the Fe–Fe pairs at 2.71 Å, all at 2.90 Å, none at 3.77 Å and half of the Ce–Fe pairs at 3.20 Å (0.5 μB on Ce)", "energy_meV_per_magnetic_atom": -11.8}, {"order": "Ce opposed to Fe (spins opposed in none of the Fe–Fe pairs at 2.71 Å, none at 2.90 Å, none at 3.77 Å and all of the Ce–Fe pairs at 3.20 Å)", "energy_meV_per_magnetic_atom": 0}]}, "ground_state": {"method": "r²SCAN", "program": "dft", "energy_above_hull_meV_per_atom": 20}, "notes_on_the_results": {"notes": ["By their coarse meshes of k-points, the list's energies can be several meV off.", "Fe spins are parallel out to 2.71 Å, and opposed in all of the Fe–Fe pairs at 2.90 Å and in none at 3.68 Å. The pairs of Fe spins that N bridges at over 140° are Fe–N–Fe at 3.77 Å (180°), all opposed.", "This is the lowest state found from 23 collinear starts. The list's distances and energies, per Ce or Fe atom, are from rougher runs with fewer k-points, on one structure close to the final one. With the two compared states relaxed and with the full k-points, this state lies 34 meV per Ce or Fe atom below parallel spins. The list leaves out further states, from +1.5 up.", "In its magnetic order, a distortion shifts atoms by up to 0.03 Å, which is averaged out in the structure that is given. Before that averaging, Ce has 4 N (2 at 2.61 and 2 at 2.65 Å)."]}}